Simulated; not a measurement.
{"formula": "Ta2TeS3", "space_group": "Imm2", "property": "relaxed structure and formation energy", "method": {"name": "r²SCAN+rVV10", "program": "dft", "known_error": "On layered crystals in our tests, it missed measured formation enthalpies by 0.08 eV per atom and volumes by 1.9% on average. Its competing phases and elements may have used any of our builds. Put on one zero, their energies agreed within 0.13 meV per atom in nine of ten, but about one magnetic run in fifty ended in another state."}, "notes": ["A learned potential took the relaxation's first steps, and DFT finished it. No distortion of lower symmetry was looked for, except any that an order of spins or orbitals brings, so the crystal may be unstable against one.", "The values with spin–orbit coupling rest on a further run, with no atom moved. All the others leave it out.", "The hull is built from a list of measured and predicted phases of these elements, in the same method. Most of those were relaxed by a learned potential and then loosely by DFT, which in a few left the potential's cell as it was.", "In our tests the cohesive energies of 22 transition metals missed by 0.4 eV per atom on average, and a compound carries its elements' errors in proportion.", "The states at the Fermi level are averaged over about 0.1 eV.", "A label such as Ta1 counts that element's sites, in the structure's order.", "The formation energy is relative to bcc Ta, trigonal Te and orthorhombic S₈.", "Our list of phases has no other structure of this formula, so none was compared."], "values": {"formation_energy_eV_per_atom": -0.996, "energy_above_hull_meV_per_atom": 66, "cohesive_energy_eV_per_atom": 5.73, "band_gap_eV": 0.0, "states_at_fermi_level_per_eV_per_atom": 0.62, "unenhanced_sommerfeld_coefficient_mJ_per_K2_per_mol_of_atoms": 1.46, "density_g_per_cm3": 7.49, "volume_Å3_per_atom": 21.65, "magnetic_order": "none", "formation_energy_with_spin_orbit_eV_per_atom": -0.995, "band_gap_with_spin_orbit_eV": 0.0, "states_at_fermi_level_with_spin_orbit_per_eV_per_atom": 0.59, "dimensions_of_bonding": 2, "is_polar": true, "nearest_neighbours_Å": {"Ta–S": 2.42, "Ta–Te": 2.79}, "neighbours": {"Ta1 and Ta2": "6 S at 2.47 to 2.50 Å and 6 Ta at 3.30 to 3.48 Å [TaS₆ trigonal prism]", "Ta3": "3 S (2 at 2.42 and 1 at 2.46 Å), 3 Te (1 at 2.79 and 2 at 2.82 Å) and 6 Ta (2 at 3.37 and 4 at 3.39 Å) [TaS₃Te₃ trigonal prism]", "Te": "3 Ta (1 at 2.79 and 2 at 2.82 Å)", "S1 and S3": "3 Ta at 2.47 to 2.50 Å", "S2": "3 Ta (2 at 2.42 and 1 at 2.46 Å)"}, "lowest_mixture_of_other_formulas": [{"formula": "Ta3S5", "space_group": "P1", "share_of_atoms": 0.8, "formation_energy_eV_per_atom": -1.266, "structure_is_by_analogy": true}, {"formula": "TaTe4", "space_group": "P4/ncc", "share_of_atoms": 0.167, "formation_energy_eV_per_atom": -0.297, "structure_is_from": "the Materials Project"}, {"formula": "Te", "share_of_atoms": 0.033}], "energy_above_that_mixture_meV_per_atom": 66}, "structure": {"cell": {"a": 3.366, "b": 26.246, "c": 5.881}, "sites": [["Ta", "2a", 0, 0, 0], ["Ta", "2b", 0, 0.5, 0.0178], ["Ta", "4d", 0, 0.2506, 0.0116], ["Te", "4d", 0, 0.3267, 0.6814], ["S", "4d", 0, 0.0574, 0.3396], ["S", "4d", 0, 0.1944, 0.678], ["S", "4d", 0, 0.4405, 0.3426]], "relaxed_in": "r²SCAN+rVV10", "before_relaxation": {"source": "a calculated one, made by putting other elements into a structure from the Materials Project or the Crystallography Open Database and relaxing it with the learned potential PET-OMat", "space_group": "Imm2", "cell": {"a": 3.402, "b": 29.018, "c": 5.887}, "sites": [["Ta", "2a", 0, 0, 0], ["Ta", "2b", 0, 0.5, 0.0009], ["Ta", "4d", 0, 0.2498, 0.0133], ["Te", "4d", 0, 0.321, 0.6842], ["S", "4d", 0, 0.0531, 0.3339], ["S", "4d", 0, 0.2001, 0.6788], ["S", "4d", 0, 0.4468, 0.334]]}}, "notes_on_the_results": {"notes": ["Through their 6 S, Ta1 and Ta2 each share edges with 6 Ta. Through its 3 Te and 3 S, Ta3 shares edges with 6 Ta.", "The strongest bonds, judged by their lengths, form layers, and the shortest contact between those is Te–S at 3.59 Å.", "Weak moments appear on a coarse mesh of k-points, but the finest leaves only a net 0.15 μB in its cell of 12 atoms, which counts as a trace."]}, "run_times": {"relaxation_and_ground_state": ["The learned potential PET-MAD, first guess at the structure, which DFT may not use (12 atoms): 10 s on 4 vCPUs (AMD EPYC).", "r²SCAN+rVV10 single point, 8 runs (12 atoms): from 15 s (48 k-points, spin-polarised) to 63 s (240 k-points, spin-polarised, light settings) on 4 vCPUs, summing to 4.4 min.", "r²SCAN+rVV10 single point, 3 runs (spin-polarised, light settings): from 4 s to 5 s (both of those: 12 atoms, 240 k-points) on one H100 GPU, summing to 13 s.", "r²SCAN+rVV10 relaxation, with its SCF unconverged (12 atoms, 192 k-points, spin-polarised): 13 min on 4 vCPUs (Intel Xeon 6975P-C).", "r²SCAN+rVV10 relaxation (12 atoms, 192 k-points, spin-polarised, 12 steps): 4.8 min on one H100 GPU.", "r²SCAN+rVV10 relaxation (12 atoms, 192 k-points, spin-polarised, 11 steps): 6.2 min on 4 vCPUs (AMD EPYC 9R45).", "r²SCAN+rVV10 relaxation, 2 runs (12 atoms, 405 k-points, spin-polarised, 4 steps): 7 to 8 s each on one H100 GPU.", "r²SCAN+rVV10 relaxation (12 atoms, 405 k-points, 6 steps): 20 s on 16 vCPUs (AMD EPYC).", "r²SCAN+rVV10 single point with band energies (12 atoms, 192 k-points, bands at 176 k-points): 2.0 min on 4 vCPUs (Intel Xeon Platinum 8488C).", "r²SCAN+rVV10 single point with density of states (12 atoms, 100 k-points, 800-point k-mesh for the density of states): 78 s on 4 vCPUs (Intel Xeon Platinum 8259CL).", "r²SCAN+rVV10+SOC single point with density of states (12 atoms, 100 k-points, 800-point k-mesh for the density of states): 46 s on 16 vCPUs (AMD EPYC).", "Together these used 2.1 vCPU-hours and 5.3 min of an H100."]}}